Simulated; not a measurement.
{"formula": "FeInAlF6", "space_group": "C2", "property": "dielectric response", "method": {"name": "r²SCAN+U (U = 2.5 eV on Fe) finite displacements for the vibrations and the Born charges, by forces and Berry phases, and HSE06 perturbation theory for the electronic permittivity, at 0 K, in its magnetic order", "program": "dft", "known_error": "In our tests of this method on magnetic insulators in which HSE06 gave a value, most of them with a U, the electronic permittivity was typically 5% from the measured one (12 crystals, whose mean errors reached 10%), and the static one typically 7% (15, many measured at room temperature, whose mean errors reached 21%)."}, "notes": ["Perturbation theory here doesn't take r²SCAN with spin, so the electronic permittivity is HSE06's, on the same structure.", "The indices and the reflectance, at normal incidence, hold well below the gap and above the vibrations, and the polarisability is by Clausius and Mossotti's relation. A single permittivity is a mean over directions, and the single index and the reflectance follow from the mean electronic permittivity. The principal indices are listed lowest first, and the birefringence is their spread.", "Tensors have x along a and y in the plane of a and b, and a Born tensor is that of the atom at its site's listed position, with a row for each direction of the field. An element's sites are numbered in the structure's order.", "The listed frequencies are harmonic, at Γ and transverse, with each degenerate set given once. Stability away from Γ wasn't calculated.", "The static permittivity is for a cell that keeps its shape, so it leaves out any part from a piezoelectric strain.", "The remaining notes are on the crystal's structure and ground state.", "The crystal's structure is within 0.1 Å of space group P312.", "In our tests on five chlorides and bromides, the gap in r²SCAN with a U was up to 1.5 eV too narrow. We have tested no fluoride, whose gap may be several eV too narrow.", "r²SCAN+U can choose the wrong magnetic order, or give one to a crystal that really has none.", "With a U, an order of the d orbitals can distort a crystal far more than it really does."], "caution": "The crystal's structure or ground state is in some doubt; see the notes after the results.", "structure": {"cell": {"a": 5.262, "b": 9.136, "c": 5.896, "beta": 90.12}, "sites": [["Fe", "2a", 0, 0, 0], ["In", "2b", 0, 0.6645, 0.5], ["Al", "2a", 0, 0.3332, 0], ["F", "4c", 0.1213, 0.1843, 0.8263], ["F", "4c", 0.1562, 0.4676, 0.8233], ["F", "4c", 0.212, 0.8442, 0.8296]], "relaxed_in": "r²SCAN+U (U = 2.5 eV on Fe)", "starting_structure": "a calculated one from the Alexandria database"}, "values": {"static_permittivity": 12.5, "electronic_permittivity": 2.35, "ionic_permittivity": 10.1, "refractive_index": 1.53, "principal_refractive_indices": [1.532, 1.534, 1.537], "birefringence": 0.005, "reflectance_below_the_gap": 0.044, "electronic_polarisability_Å3_per_formula_unit": 10.5, "static_permittivity_tensor": [[9.57, 0, -0.57], [0, 8.84, 0], [-0.57, 0, 19.0]], "electronic_permittivity_tensor": [[2.35, 0, 0], [0, 2.35, 0], [0, 0, 2.36]], "born_charges_e": [{"site": "Fe", "mean": 2.25, "tensor": [[2.37, 0, -0.05], [0, 2.44, 0], [-0.04, 0, 1.94]]}, {"site": "In", "mean": 1.73, "tensor": [[1.42, 0, 0.01], [0, 1.46, 0], [0.01, 0, 2.32]]}, {"site": "Al", "mean": 2.95, "tensor": [[3.04, 0, 0.01], [0, 3.1, 0], [-0.01, 0, 2.72]]}, {"site": "F1", "mean": -1.16, "tensor": [[-1.11, -0.01, 0.5], [0.03, -1.2, -0.03], [0.45, 0.02, -1.17]]}, {"site": "F2", "mean": -1.16, "tensor": [[-1.13, -0.05, -0.22], [-0.04, -1.18, 0.44], [-0.23, 0.4, -1.17]]}, {"site": "F3", "mean": -1.15, "tensor": [[-1.18, 0.01, -0.26], [0.02, -1.12, -0.42], [-0.2, -0.39, -1.16]]}], "infrared_active_frequencies_cm-1": [50, 55, 55, 102, 118, 128, 161, 190, 213, 225, 243, 277, 336, 347, 362, 368, 404, 409, 417, 440, 525, 555, 567, 572], "permittivity_that_each_adds": [2.0, 1.49, 4.78, 0.0, 0.02, 0.0, 0.01, 0.18, 0.01, 0.09, 0.29, 0.24, 0.06, 0.01, 0.0, 0.0, 0.13, 0.13, 0.17, 0.01, 0.0, 0.2, 0.16, 0.15], "other_optical_frequencies_cm-1": [], "highest_polar_longitudinal_frequency_cm-1": 644}, "ground_state": {"method": "r²SCAN+U", "program": "dft", "energy_above_hull_meV_per_atom": 55, "magnetic_order": "ferromagnetic", "kind_of_order_is_decided_in_this_method": false}, "notes_on_the_results": {"notes": ["Of the 10.1 that the ions add to the mean permittivity, 4.78 comes from the vibration at 55 cm⁻¹ (kinetic energy 61% In and 31% F), 2.00 from that at 50 cm⁻¹ (61% In and 26% F) and 1.49 from that at 55 cm⁻¹ (63% In and 23% F). The polar vibrations' mean frequency, weighted by what each adds and taken over inverse squares, is 59 cm⁻¹.", "The lowest optical vibration's kinetic energy is 61% In and 26% F, and the highest one's 58% Al and 42% F.", "For comparison, the crystal was relaxed again and calculated wholly in PBEsol, with a U of 3.5 eV on Fe. Its volume there is 0.5% smaller. Its gap on the k-mesh is then 3.26 eV. That gives a mean electronic permittivity of 2.54 and a static one of 11.0, with the lowest vibration at 53 cm⁻¹. That relaxation, and any run in PBEsol with phonons or Berry phases, count in this record's times, but not in its values.", "The remaining notes are on the crystal's structure and ground state.", "The crystal's relaxation began in space group P312 with 9 atoms in the primitive cell, and didn't keep that symmetry.", "The magnetic order is undecided, since the lowest states are too close to rank with confidence.", "The gap depends on the order: in r²SCAN+U and on the same k-points, another state, with opposed spins and no net moment, has a gap that is 0.06 eV wider."]}, "run_times": {"this_property": ["r²SCAN+U finite-difference Γ-point phonons with their ground state (9 atoms, 60 k-points, spin-polarised): 95 s on 16 vCPUs (AMD EPYC).", "r²SCAN+U single point with Berry-phase polarisation, 28 runs (9 atoms, 100 k-points, spin-polarised): 12 to 48 s each on 4 vCPUs (AMD EPYC), summing to 16 min.", "HSE06 single point (9 atoms, 3×3×3 k-mesh, spin-polarised): 90 s on 16 vCPUs (AMD EPYC).", "HSE06 DFPT permittivity and Born charges with their ground state (9 atoms, 3×3×3 k-mesh, further k-points of its own for the field's response, spin-polarised): 2.4 min on 16 vCPUs (AMD EPYC).", "PBEsol+U single point, 4 runs (9 atoms, spin-polarised): from 6 s (36 k-points, light settings) to 16 s (60 k-points) on 4 vCPUs (AMD EPYC), summing to 44 s.", "PBEsol+U search for the lowest filling of the orbitals, 2 runs (9 atoms, 3×3×3 k-mesh, spin-polarised, light settings): 8 to 18 s each on 4 vCPUs (AMD EPYC).", "PBEsol+U relaxation (9 atoms, 60 k-points, spin-polarised, 7 steps): 33 s on 4 vCPUs (AMD EPYC).", "PBEsol+U relaxation (9 atoms, 300 k-points, spin-polarised, 2 steps): 14 s on 16 vCPUs (AMD EPYC).", "PBEsol+U single point with band energies (9 atoms, 300 k-points, bands at 116 k-points, spin-polarised): 16 s on 16 vCPUs (AMD EPYC).", "PBEsol+U single point with band energies (9 atoms, 300 k-points, bands at 30 k-points, spin-polarised): 40 s on 4 vCPUs (AMD EPYC).", "PBEsol+U DFPT Γ-point phonons, permittivity and Born charges with their ground state (9 atoms, 60 k-points, 144-point k-mesh for the field's response in a reduced basis, 288-point k-mesh for the sum of the electric susceptibility, spin-polarised): 3.0 min on 16 vCPUs (AMD EPYC).", "Together these used 3.6 vCPU-hours."]}}